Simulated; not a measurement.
{"formula": "C5H7N9", "space_group": "Pc", "property": "effective masses", "method": {"name": "r²SCAN+rVV10 without spin–orbit coupling or phonons, as the bare bands' conductivity masses, averaged over each edge's carriers at 300 K", "program": "The DFT code and BoltzTraP2 26.3.1"}, "notes": ["A carrier's mass is the harmonic mean over directions.", "The distance to the next band is the least at one k-point, among the states within 0.1 eV of the edge.", "A density-of-states mass gives the effective density of states at 300 K, and can lie under the conductivity mass where a band isn't parabolic.", "Coordinates of k are in the reciprocal axes of the conventional cell.", "The remaining notes are on the crystal's structure and ground state.", "In a crystal of molecules, the gap in r²SCAN+rVV10 was typically 35 to 45% narrower than by G₀W₀ in our tests."], "values": {"electron_mass_mₑ": 5.9, "electron_masses_by_direction_mₑ": {"at 3° from c": 3.3, "along b": 5.9, "at 3° from the normal to the bc plane": 24}, "electron_density_of_states_mass_mₑ": 5.3, "effective_density_of_conduction_states_at_300_K_per_cm3": 3e+20, "conduction_bottom_at": "zone-boundary point k = (0.5, 0, 0)", "distance_to_the_next_conduction_band_eV": 0.11, "hole_mass_mₑ": 11, "hole_masses_by_direction_mₑ": {"along b": 6.8, "at 4° from c": 9.2, "at 4° from the normal to the bc plane": 48}, "hole_density_of_states_mass_mₑ": 13, "effective_density_of_valence_states_at_300_K_per_cm3": 1.2e+21, "valence_top_at": "near k = (0.5, 0, −0.27)", "distance_to_the_next_valence_band_eV": 0.0}, "structure": {"cell": {"a": 8.734, "b": 7.221, "c": 6.778, "beta": 103.26}, "sites": [["C", "2a", 0, 0.0163, 0], ["C", "2a", 0.0343, 0.3989, 0.6049], ["C", "2a", 0.4715, 0.3255, 0.5479], ["C", "2a", 0.8915, 0.1245, 0.4242], ["C", "2a", 0.9096, 0.3137, 0.4676], ["H", "2a", 0.2868, 0.2494, 0.318], ["H", "2a", 0.309, 0.0571, 0.9597], ["H", "2a", 0.3395, 0.4577, 0.9232], ["H", "2a", 0.4475, 0.0245, 0.8318], ["H", "2a", 0.5208, 0.3983, 0.0907], ["H", "2a", 0.6304, 0.1305, 0.6848], ["H", "2a", 0.672, 0.3615, 0.7626], ["N", "2a", 0.0977, 0.1222, 0.067], ["N", "2a", 0.1403, 0.4588, 0.7215], ["N", "2a", 0.3693, 0.2035, 0.4393], ["N", "2a", 0.4082, 0.015, 0.4557], ["N", "2a", 0.4409, 0.4952, 0.0209], ["N", "2a", 0.5966, 0.2657, 0.6829], ["N", "2a", 0.6946, 0.2705, 0.2459], ["N", "2a", 0.7551, 0.1028, 0.2848], ["N", "2a", 0.7842, 0.4006, 0.3527]], "relaxed_in": "r²SCAN+rVV10", "starting_structure": "a measured one from the Crystallography Open Database"}, "ground_state": {"method": "r²SCAN+rVV10", "program": "dft", "energy_above_hull_meV_per_atom": 252, "magnetic_order": "none"}, "notes_on_the_results": {"notes": ["The remaining notes are on the crystal's structure and ground state.", "Its volume ends 6% smaller than in the measured structure from which it began. The calculation leaves out thermal and zero-point expansion."], "on_the_method": {"known_error": "We have no test on crystals of molecules or on bands as narrow as its electrons' and holes', whose masses depend strongly on the functional, and whose real carriers often hop as small polarons."}}, "run_times": {"this_property": ["r²SCAN+rVV10 single point with band energies, 6 runs (42 atoms, 24 k-points): from 8 s (bands at 1 k-point) to 57 s (bands at 320 k-points) on 16 vCPUs (AMD EPYC), summing to 3.6 min.", "BoltzTraP2, band interpolation and Boltzmann transport (42 atoms, 6 bands, 531 irreducible k-points): 6 s on 4 vCPUs (AMD EPYC).", "Together these used 58 vCPU-minutes."]}}